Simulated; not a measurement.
{"formula": "C20H22N4O6S2", "space_group": "P-1", "property": "spin–orbit splittings at the band edges", "method": {"name": "r²SCAN with spin–orbit coupling", "program": "dft", "known_error": "In our tests on 11 semiconductors with no atom heavier than tellurium, r²SCAN's split-off energies were typically 5% under the measured ones (in Carrier and Wei, arXiv:cond-mat/0403409), while its gaps are usually too narrow, and its spin splittings have had only one test against measurement (Sakano et al., arXiv:1205.3005)."}, "notes": ["The bands, and so the gap, were made self-consistent with spin–orbit coupling, with no atom moved.", "The crystal has an inversion, which with time reversal keeps every level twofold, so no band's spins are split.", "Coordinates of k are in the reciprocal axes of the conventional cell."], "caution": "The crystal's structure or ground state is in some doubt; see the notes after the results.", "structure": {"cell": {"a": 6.239, "b": 7.94, "c": 11.321, "alpha": 72.42, "beta": 82.5, "gamma": 84.44}, "sites": [["C", "2i", 0.0502, 0.2122, 0.1288], ["C", "2i", 0.057, 0.3167, 0.9045], ["C", "2i", 0.1286, 0.7721, 0.0873], ["C", "2i", 0.1337, 0.8767, 0.8635], ["C", "2i", 0.1469, 0.31, 0.0126], ["C", "2i", 0.1833, 0.2272, 0.4613], ["C", "2i", 0.2227, 0.7633, 0.2036], ["C", "2i", 0.224, 0.8689, 0.9711], ["C", "2i", 0.336, 0.4094, 0.0059], ["C", "2i", 0.3981, 0.6938, 0.6003], ["H", "2i", 0.0474, 0.2001, 0.5339], ["H", "2i", 0.122, 0.207, 0.2119], ["H", "2i", 0.1295, 0.3917, 0.814], ["H", "2i", 0.1432, 0.3435, 0.3849], ["H", "2i", 0.2084, 0.9534, 0.7739], ["H", "2i", 0.2383, 0.1125, 0.4286], ["H", "2i", 0.2512, 0.6635, 0.5705], ["H", "2i", 0.3672, 0.9391, 0.9646], ["H", "2i", 0.3784, 0.8176, 0.6248], ["H", "2i", 0.4493, 0.5842, 0.6778], ["H", "2i", 0.4447, 0.8609, 0.2639], ["O", "2i", 0.1498, 0.676, 0.3074], ["O", "2i", 0.3921, 0.86, 0.1824], ["O", "2i", 0.467, 0.1093, 0.6249], ["N", "2i", 0.4059, 0.41, 0.1134], ["N", "2i", 0.428, 0.4983, 0.893], ["S", "2i", 0.3996, 0.2817, 0.5294]], "relaxed_in": "r²SCAN+rVV10", "starting_structure": "a measured one from the Crystallography Open Database"}, "values": {"r²SCAN_gap_without_the_coupling_eV": 1.78, "r²SCAN_gap_with_the_coupling_eV": 1.78, "valence_top_at": "zone-boundary point k = (0.5, 0.5, 0)", "conduction_bottom_at": "Γ", "valence_spin_splitting_meV": 0, "valence_spin_splitting_coefficient_α_eV_Å": 0, "conduction_spin_splitting_meV": 0, "conduction_spin_splitting_coefficient_α_eV_Å": 0}, "ground_state": {"method": "r²SCAN+rVV10", "program": "dft", "energy_above_hull_meV_per_atom": 259, "magnetic_order": "none"}, "notes_on_the_results": {"notes": ["Without the coupling, neither edge is a threefold level that lies clear of the other bands, so no split-off energy is given.", "The remaining notes are on the crystal's structure and ground state.", "In our tests on crystals of molecules, so narrow a gap in r²SCAN+rVV10 was typically 25 to 40% narrower than HSE06's, which may itself be too narrow."]}, "run_times": {"this_property": ["r²SCAN single point, 2 runs (54 atoms): 6 s (24 k-points) and 44 s (84 k-points) on 16 vCPUs.", "r²SCAN single point with band energies, 2 runs (54 atoms, 24 k-points): 13 s (bands at 36 k-points) and 30 s (bands at 110 k-points) on 16 vCPUs (AMD EPYC).", "r²SCAN+SOC single point with band energies (54 atoms, 24 k-points, with a search for the band edges over many further k-points): 40 s on 16 vCPUs (Intel Xeon).", "Together these used 35 vCPU-minutes."]}}